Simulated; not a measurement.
{"formula": "Ba2In4Ga3Sn", "space_group": "P-4m2", "property": "orbital make-up of the electronic states", "method": {"name": "r²SCAN, with Löwdin's projections of the states", "program": "our DFT code", "known_error": "In our tests on 61 crystals, our DFT code and VASP agreed within 0.05 eV on a centre and 1 point on a share nine times in ten, but another choice of orbitals often changes a share by 10 to 60% of itself, and typically moves a centre by 0.1 eV, or by 0.3 for an early metal's d and 0.7 for a metal's p."}, "notes": ["Our DFT code projects the states on free atoms' orbitals, made orthogonal by Löwdin's method, and our own script averages over energy, so counts and shares are approximate.", "A shell's centre is the mean energy of the middle 80% of its filled states, over all its element's atoms, and its marks are the means around their 10% and 90% points. Its count includes its share of the bonds, so a formally empty shell has one too.", "Energies are from the Fermi level, and states are counted down to −17 eV. A shell may have gaps between its marks, so its centre is a mean and needn't be a level. Weight in a distant band can pull a mark far out, and the centre too.", "Densities of states are of both spins, and are converged to about 5%, except beside narrow peaks and in dips. Those at the Fermi level are averaged over about 0.1 eV, so beside a steep edge they take in its tail.", "The rest of the states lies in shells that aren't named, such as most elements' outer s, or in no orbital, as between the atoms. Most metals' empty p shells aren't projected on, so their neighbours' counts and shares take in part of that weight.", "The empty d shell of Ba is projected on for the shares, and not for the counts.", "The d shell of Ba is wide enough to take in part of the neighbours' states, so its weight at the Fermi level can be too high.", "These states are calculated without spin–orbit coupling, which would split Ba 5p, In 5p and Sn 5p.", "The remaining notes are on the crystal's structure and ground state.", "r²SCAN puts grey tin, the reference for Sn, about 0.1 eV per atom too far below white tin, the metal (against the real difference in Mehl et al., arXiv:2010.07168). So a metal's formation energy can be about 0.1 eV too high for each Sn atom, as our fit to measured intermetallics also finds, with a wide scatter. That changes its energy above the hull only where elemental Sn is a competing phase."], "structure": {"cell": {"a": 4.919, "c": 11.386}, "sites": [["Ba", "2g", 0, 0.5, 0.247], ["In", "1a", 0, 0, 0], ["In", "1b", 0.5, 0.5, 0], ["In", "2g", 0, 0.5, 0.6369], ["Ga", "1c", 0.5, 0.5, 0.5], ["Ga", "2g", 0, 0.5, 0.8738], ["Sn", "1d", 0, 0, 0.5]], "relaxed_in": "r²SCAN", "starting_structure": "a calculated one from the Alexandria database"}, "values": {"filled_shells": {"Ba 5p": {"electrons_per_atom": 5.9, "centre_eV": -14.34, "lower_mark_eV": -14.5, "upper_mark_eV": -13.9}, "In 5s": {"electrons_per_atom": 1.1, "centre_eV": -5.87, "lower_mark_eV": -9.1, "upper_mark_eV": -2.2}, "In 5p": {"electrons_per_atom": 2.2, "centre_eV": -3.37, "lower_mark_eV": -8.5, "upper_mark_eV": -0.8}, "Ga 4s": {"electrons_per_atom": 1.2, "centre_eV": -6.33, "lower_mark_eV": -9.0, "upper_mark_eV": -2.5}, "Ga 4p": {"electrons_per_atom": 2.4, "centre_eV": -2.93, "lower_mark_eV": -7.6, "upper_mark_eV": -0.7}, "Sn 5s": {"electrons_per_atom": 1.4, "centre_eV": -7.43, "lower_mark_eV": -9.7, "upper_mark_eV": -2.5}, "Sn 5p": {"electrons_per_atom": 2.7, "centre_eV": -3.15, "lower_mark_eV": -7.4, "upper_mark_eV": -0.9}}, "states_at_the_fermi_level_per_eV_per_atom": 0.23, "mean_states_per_eV_per_atom_in_ranges_from_the_fermi_level": {"−1.5 to 0 eV": 0.36, "−0.3 to 0 eV": 0.28, "0 to 0.3 eV": 0.27, "0 to 1.5 eV": 0.47}, "shares_at_the_fermi_level_percent": {"In 5p": 29, "Ga 4p": 28, "Ba 5d": 15, "Sn 5p": 9, "In 5s": 8, "Ga 4s": 4, "Sn 5s": 4, "the rest": 4}, "states_at_the_fermi_level_per_eV_per_atom_of_its_element": {"Ba 5d": 0.17, "In 5s": 0.046, "In 5p": 0.17, "Ga 4s": 0.035, "Ga 4p": 0.22, "Sn 5s": 0.082, "Sn 5p": 0.2}}, "ground_state": {"method": "r²SCAN", "program": "our DFT code", "energy_above_hull_meV_per_atom": 29, "magnetic_order": "none"}, "notes_on_the_results": {"notes": ["Within 1.5 eV of the Fermi level the density of states, per eV and atom and averaged over about 0.1 eV, is highest (0.73) at +1.00 eV. Within 1.5 eV of the Fermi level it is lowest (0.21) at −0.45 eV."]}, "run_times": {"this_property": ["Our DFT code, r²SCAN single point with density of states, 2 runs (10 atoms, 147 k-points, 1,176-point k-mesh for the density of states): 37 s each on 16 vCPUs (AMD EPYC).", "Of these, the runs added for the analysis of the shells (methods run: r²SCAN) used 9.9 vCPU-minutes.", "Of these, the runs added for the analysis of the Fermi level (methods run: r²SCAN) used 9.9 vCPU-minutes.", "A calculation may also rest on runs that weren't added for it."]}}